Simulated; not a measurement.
{"material": "amorphous SiO₂/largely crystalline HfO₂ with an oxide layer of 50% Na and 50% Ti", "family": "dipole layers between amorphous silica and largely crystalline hafnia", "design": {"dopant": "Ti", "codopant": "Na", "share": 50}, "added_cations_1e14_per_cm2": {"Na": 3.63, "Ti": 3.63}, "method": "Learned potentials made this structure. NEP89 quenched the two films, and PET-MAD relaxed them, and then, with every mass set to 25 u, melted the middle of the stack at 5000 K, held it at 3200 K for 4.5 ps, cooled it to 1400 K in 9 ps and then to 100 K, and relaxed it. r²SCAN at 500 eV (PAW, Γ point, dipole correction) then relaxed it for up to 12 steps, towards 0.12 eV/Å. Atoms tagged 0 stayed where the potentials put them, and those tagged 2 moved as one body. The undoped stacks' and crystalline oxides' values were calculated beforehand in the DFT code, with the same PAW files. A threshold shift is the vacuum step of a blank, which is the same stack with a layer of HfO₂, less this stack's.", "check_against_measurements": "This method missed its check: for six elements, differences between mean shifts were 0.32 V off, where 0.25 was allowed and predicting no change gives 0.44. That supports a large change's direction, and not its size. The other quantities are unchecked. No measured shift was compared for Na. Measured with Ti alone, in other stacks: about +0.25 V for 1 nm of its oxide (Maeng et al., Applied Physics Letters 96, 082905, 2010).", "limits": "There is no silicon channel, gate metal or fixed charge, and the layer was put at the interface by hand. The potentials have no explicit long-range electrostatics. PET-MAD's energies favour large dipoles more than r²SCAN's do, so it probably exaggerates differences between layers. The slab's free faces can set its gap. The melt's height is fixed by an assumed volume for each oxide, which the added thickness mostly repeats.", "note": "This is one small glass. Its step scatters from glass to glass by 0.6 to 1.2 V, depending on the layer, so only the mean of many is a prediction. A state's shares are as the DFT code divides it among the atoms, and another division would give other shares.", "zero_of_the_shifts": "The blank only adds HfO₂ to HfO₂, which should shift nothing, yet its vacuum step lies 0.26 ± 0.05 V from that of the stack with no layer, for an unknown cause. So the zero of these shifts is unsure by about that much, and those from the blank were mostly more negative than the measured ones.", "threshold_shift_of_all_cells_V": {"mean": -0.97, "standard_error": 0.075, "cells": 127, "mean_from_the_stack_with_no_layer": -0.704}, "r2SCAN": {"vacuum_step_hafnia_less_silica_eV": 0.38, "slab_gap_eV": 3.165, "highest_filled_state_shares": {"Si": 0.0, "O": 0.95, "Hf": 0.05, "Na": 0.0, "Ti": 0.0}, "lowest_empty_state_shares": {"Si": 0.0, "O": 0.19, "Hf": 0.04, "Na": 0.0, "Ti": 0.77}, "threshold_shift_V": -1.627, "largest_force_left_eV_per_angstrom": 0.115, "dopants": {"Na": {"effective_coordination_number": 4.1, "oxygen_bond_angstrom": 2.362, "share_of_its_oxygens_on_Si": 0.31, "share_of_its_oxygens_on_Hf": 0.69}, "Ti": {"effective_coordination_number": 4.61, "oxygen_bond_angstrom": 1.889, "share_of_its_oxygens_on_Si": 0.29, "share_of_its_oxygens_on_Hf": 0.59}}, "Si_O_Si_bridges": 44, "oxygens_on_one_Si": 8, "O_O_bonds": 0}, "structure_from_the_learned_potentials": {"cell_angstrom": [10.5, 10.5, 29.0], "elements": "Si O O O O O O Si O Si O O Si O Si Si O O O O O O O Si O Si Si Si O Si O O Si O Si O O O Si Si O O O O O O Si Si O O O O O O Si Si O O O O O Si Si O O O O Si O Si O Si Hf O O Hf O O Hf Hf Hf O O Hf O O Hf O O O O O O Hf Hf O O Hf O O O O O O O O Hf O O Hf O O Hf Hf O O Hf O O O O O O Hf O Hf O O O Hf O O O Hf Hf Hf Hf O O O O O Hf Hf Na Na Ti O O Na O O O O O Ti Na O O O Ti Ti", "tags": "111010101010111010011001010101100011111010010110000111001101001101000001211112221112221121212212111211121112221221221211222121111212212121212222111111111111111111", "positions_angstrom": [[9.186, 4.573, 11.889], [2.551, 9.956, 11.402], [10.22, 3.345, 11.742], [4.388, 4.452, 6.348], [4.216, 8.174, 10.588], [7.135, 4.186, 6.281], [1.891, 1.858, 12.032], [8.097, 5.47, 6.656], [4.946, 3.487, 10.995], [2.338, 1.19, 6.092], [6.367, 1.368, 10.085], [5.652, 2.505, 7.725], [5.095, 7.013, 9.802], [6.663, 6.612, 10.222], [1.369, 2.468, 16.0], [0.326, 8.301, 8.717], [8.223, 0.051, 13.098], [5.387, 7.601, 8.325], [7.51, 8.94, 7.259], [6.808, 2.22, 12.452], [8.587, 4.438, 16.093], [2.685, 3.723, 8.06], [7.8, 0.941, 7.849], [1.165, 3.028, 11.17], [9.202, 10.196, 5.703], [5.643, 2.086, 11.383], [0.176, 9.542, 6.035], [3.818, 4.638, 11.282], [9.549, 5.746, 5.955], [3.049, 0.97, 11.328], [10.019, 5.922, 11.526], [5.148, 8.707, 6.064], [6.307, 1.23, 8.497], [0.181, 9.492, 7.649], [2.614, 8.514, 10.697], [8.854, 4.512, 13.476], [9.886, 8.143, 10.02], [4.113, 5.772, 10.162], [7.333, 5.283, 9.452], [5.132, 10.328, 6.32], [0.054, 2.941, 15.139], [1.743, 5.409, 6.12], [5.978, 4.854, 8.562], [2.258, 4.221, 11.047], [0.517, 6.892, 7.927], [3.3, 1.605, 9.827], [9.065, 3.551, 14.846], [0.481, 6.482, 6.353], [0.49, 7.967, 5.567], [2.345, 2.781, 5.634], [3.814, 0.568, 5.774], [9.666, 8.313, 12.538], [1.857, 8.571, 9.281], [8.08, 2.294, 14.634], [2.765, 4.144, 6.49], [6.256, 7.944, 6.995], [8.005, 4.484, 10.726], [2.595, 3.092, 15.121], [8.501, 5.274, 8.232], [4.508, 1.093, 11.993], [6.557, 0.323, 5.657], [7.849, 10.387, 6.588], [7.327, 1.239, 13.663], [1.591, 7.553, 11.601], [1.267, 0.123, 5.462], [0.907, 2.554, 9.64], [5.297, 0.058, 7.946], [2.272, 2.344, 8.805], [1.971, 1.234, 7.676], [5.749, 4.013, 7.171], [7.004, 6.656, 6.376], [10.441, 7.466, 11.456], [9.97, 2.378, 23.102], [1.966, 5.984, 17.891], [7.104, 4.057, 19.898], [0.669, 6.073, 19.432], [4.542, 5.574, 17.681], [3.572, 4.126, 23.529], [2.13, 7.625, 22.007], [4.72, 5.875, 23.095], [5.592, 1.985, 16.235], [9.896, 4.433, 19.22], [5.149, 7.905, 16.089], [9.968, 5.877, 23.111], [5.97, 5.876, 21.51], [6.012, 0.625, 23.476], [0.394, 2.417, 19.336], [1.859, 4.081, 19.879], [8.82, 7.628, 23.538], [5.304, 3.711, 15.172], [8.824, 0.634, 23.537], [1.957, 0.975, 19.478], [8.821, 4.126, 23.532], [4.719, 9.372, 23.101], [0.684, 9.292, 19.327], [0.72, 9.37, 21.526], [10.135, 9.743, 17.505], [8.241, 4.11, 18.099], [10.318, 8.08, 15.318], [0.763, 4.128, 23.475], [6.966, 7.6, 19.995], [7.283, 5.871, 17.955], [2.337, 9.335, 17.995], [3.248, 9.374, 21.713], [9.274, 2.25, 18.034], [10.035, 7.629, 19.045], [3.485, 7.373, 17.043], [8.499, 2.378, 21.713], [0.764, 0.627, 23.475], [7.385, 7.627, 22.004], [4.633, 7.788, 18.854], [3.572, 7.625, 23.528], [9.971, 9.376, 23.112], [5.832, 5.952, 19.304], [8.498, 9.379, 21.726], [3.244, 5.876, 21.712], [8.52, 0.376, 18.217], [0.726, 2.376, 21.52], [4.537, 4.133, 19.733], [7.141, 0.657, 19.783], [0.718, 5.88, 21.524], [3.251, 2.374, 21.719], [6.013, 4.132, 23.476], [5.571, 2.429, 19.464], [3.572, 0.623, 23.532], [5.878, 9.234, 19.436], [4.04, 2.439, 17.743], [4.588, 0.456, 19.321], [1.377, 3.138, 17.517], [7.386, 0.628, 22.009], [1.879, 7.671, 20.002], [8.497, 5.878, 21.722], [6.012, 7.622, 23.471], [6.26, 9.531, 15.986], [7.383, 4.128, 22.004], [3.104, 4.253, 18.259], [4.719, 2.375, 23.108], [6.033, 0.699, 14.518], [5.973, 2.382, 21.525], [7.225, 0.834, 16.701], [0.762, 7.628, 23.485], [5.973, 9.371, 21.518], [2.134, 4.125, 22.003], [2.135, 0.624, 22.005], [1.658, 7.013, 14.185], [6.284, 5.8, 15.916], [3.741, 4.418, 14.59], [1.748, 0.923, 16.412], [9.98, 0.509, 19.726], [8.766, 7.598, 17.138], [0.045, 10.431, 14.674], [7.128, 9.193, 17.855], [3.906, 5.051, 12.826], [2.364, 8.469, 15.678], [4.564, 0.203, 16.655], [3.194, 0.509, 18.009], [8.128, 9.558, 11.13], [3.264, 5.86, 15.441], [6.532, 2.944, 17.766], [7.763, 8.704, 15.044], [0.924, 9.527, 16.029], [9.33, 9.164, 14.19]]}, "structure_after_r2SCAN": {"cell_angstrom": [10.5, 10.5, 29.0], "elements": "Si O O O O O O Si O Si O O Si O Si Si O O O O O O O Si O Si Si Si O Si O O Si O Si O O O Si Si O O O O O O Si Si O O O O O O Si Si O O O O O Si Si O O O O Si O Si O Si Hf O O Hf O O Hf Hf Hf O O Hf O O Hf O O O O O O Hf Hf O O Hf O O O O O O O O Hf O O Hf O O Hf Hf O O Hf O O O O O O Hf O Hf O O O Hf O O O Hf Hf Hf Hf O O O O O Hf Hf Na Na Ti O O Na O O O O O Ti Na O O O Ti Ti", "tags": "111010101010111010011001010101100011111010010110000111001101001101000001211112221112221121212212111211121112221221221211222121111212212121212222111111111111111111", "positions_angstrom": [[9.213, 4.784, 11.854], [2.563, 10.051, 11.346], [10.253, 3.545, 11.758], [4.388, 4.452, 6.348], [4.222, 8.229, 10.598], [7.135, 4.186, 6.281], [1.913, 1.956, 12.027], [8.097, 5.47, 6.656], [4.889, 3.596, 10.944], [2.338, 1.19, 6.092], [6.369, 1.451, 10.078], [5.652, 2.505, 7.725], [5.081, 7.064, 9.809], [6.632, 6.623, 10.22], [1.392, 3.14, 16.015], [0.326, 8.301, 8.717], [8.276, 0.465, 13.103], [5.387, 7.601, 8.325], [7.51, 8.94, 7.259], [6.81, 2.516, 12.376], [8.494, 4.98, 16.027], [2.685, 3.723, 8.06], [7.8, 0.941, 7.849], [1.174, 3.132, 11.18], [9.202, 10.196, 5.703], [5.634, 2.229, 11.357], [0.176, 9.542, 6.035], [3.796, 4.781, 11.229], [9.549, 5.746, 5.955], [3.072, 1.06, 11.335], [9.979, 6.144, 11.421], [5.148, 8.707, 6.064], [6.307, 1.23, 8.497], [0.181, 9.492, 7.649], [2.623, 8.584, 10.689], [8.887, 4.92, 13.421], [9.899, 8.324, 10.029], [4.054, 5.841, 10.03], [7.322, 5.314, 9.452], [5.132, 10.328, 6.32], [0.053, 3.534, 15.171], [1.743, 5.409, 6.12], [5.978, 4.854, 8.562], [2.249, 4.325, 11.032], [0.517, 6.892, 7.927], [3.323, 1.647, 9.813], [9.046, 4.057, 14.843], [0.481, 6.482, 6.353], [0.49, 7.967, 5.567], [2.345, 2.781, 5.634], [3.814, 0.568, 5.774], [9.741, 8.586, 12.589], [1.877, 8.562, 9.256], [8.147, 2.758, 14.55], [2.765, 4.144, 6.49], [6.256, 7.944, 6.995], [8.039, 4.562, 10.71], [2.59, 3.756, 15.091], [8.501, 5.274, 8.232], [4.539, 1.199, 11.981], [6.557, 0.323, 5.657], [7.849, 10.387, 6.588], [7.38, 1.661, 13.658], [1.581, 7.696, 11.625], [1.267, 0.123, 5.462], [0.919, 2.577, 9.664], [5.297, 0.058, 7.946], [2.272, 2.344, 8.805], [1.971, 1.234, 7.676], [5.749, 4.013, 7.171], [7.004, 6.656, 6.376], [10.429, 7.674, 11.498], [9.978, 3.157, 23.102], [2.001, 6.724, 17.863], [7.12, 4.826, 19.879], [0.706, 6.832, 19.43], [4.572, 6.32, 17.683], [3.58, 4.906, 23.529], [2.138, 8.404, 22.007], [4.729, 6.654, 23.095], [5.635, 2.641, 16.258], [9.92, 5.202, 19.166], [5.169, 8.583, 16.062], [9.976, 6.656, 23.111], [5.978, 6.655, 21.51], [6.02, 1.404, 23.477], [0.406, 3.179, 19.342], [1.876, 4.851, 19.864], [8.829, 8.407, 23.538], [5.351, 4.323, 15.151], [8.832, 1.413, 23.537], [1.969, 1.723, 19.471], [8.83, 4.905, 23.533], [4.727, 10.151, 23.101], [0.719, 10.046, 19.331], [0.728, 10.149, 21.526], [10.171, 10.491, 17.503], [8.244, 4.825, 18.087], [10.357, 8.649, 15.444], [0.771, 4.908, 23.476], [6.974, 8.357, 19.987], [7.312, 6.602, 17.922], [2.368, 10.068, 17.991], [3.256, 10.153, 21.713], [9.294, 2.989, 18.043], [10.064, 8.388, 19.069], [3.528, 8.098, 17.073], [8.507, 3.157, 21.714], [0.772, 1.406, 23.476], [7.393, 8.406, 22.004], [4.656, 8.567, 18.832], [3.58, 8.404, 23.528], [9.979, 10.155, 23.113], [5.879, 6.704, 19.296], [8.506, 10.158, 21.726], [3.252, 6.654, 21.712], [8.547, 1.115, 18.238], [0.735, 3.155, 21.52], [4.549, 4.882, 19.725], [7.148, 1.421, 19.783], [0.726, 6.659, 21.524], [3.259, 3.153, 21.719], [6.021, 4.911, 23.476], [5.576, 3.175, 19.48], [3.581, 1.402, 23.532], [5.895, 9.998, 19.453], [4.057, 3.156, 17.738], [4.589, 1.213, 19.365], [1.408, 3.85, 17.505], [7.394, 1.407, 22.009], [1.91, 8.434, 19.989], [8.505, 6.657, 21.723], [6.02, 8.401, 23.472], [6.306, 10.176, 16.024], [7.391, 4.907, 22.004], [3.136, 4.991, 18.253], [4.727, 3.154, 23.108], [6.07, 1.221, 14.533], [5.981, 3.161, 21.525], [7.28, 1.544, 16.686], [0.77, 8.406, 23.485], [5.981, 10.15, 21.519], [2.142, 4.904, 22.003], [2.144, 1.403, 22.005], [1.599, 7.559, 14.358], [6.272, 6.465, 15.894], [3.793, 5.015, 14.548], [1.759, 1.597, 16.388], [9.996, 1.263, 19.735], [8.762, 8.322, 17.226], [0.068, 10.945, 14.607], [7.158, 9.936, 17.894], [3.946, 5.368, 12.7], [2.388, 9.142, 15.678], [4.619, 0.876, 16.716], [3.226, 1.241, 18.04], [8.555, 10.194, 11.082], [3.375, 6.496, 15.365], [6.538, 3.644, 17.778], [7.831, 9.295, 15.146], [0.958, 10.2, 16.039], [9.387, 9.602, 14.225]]}, "run_times": ["melt and quench of 2 cells with the learned potential PET-MAD, 64 runs (162 atoms): 1,758 to 5,861 s each on 4 vCPUs (AMD EPYC, Intel Xeon).", "r²SCAN relaxation, 127 runs (162 atoms): 90 to 885 s each on 16 vCPUs (AMD EPYC, Intel Xeon).", "HSE06 single point, 4 runs (162 atoms): 445 to 780 s each on 16 vCPUs (AMD EPYC, Intel Xeon)."]}